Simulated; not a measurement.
{"subject": "Segregation of P to the coincidence interface of Ru(0001) with bcc Ta(110)", "series": ["Guests at the coincidence interface of Ru(0001) with bcc Ta(110), in which the guest changes", "P at the interfaces of Ru (hcp), in which the other material or the faces that meet changes"], "method": "Plane-wave PAW r²SCAN in our DFT code, at a cutoff of 450 eV, with no spin–orbit coupling, zero-point energy or entropy. The periodic cell has 124 sites and one guest for every 0.76 nm² of the interface, 8.1 Å from its images. Its size is fixed, and its second interface, whose atoms are held, is 15.1 Å away across the Ru. The learned potential PET-MAD proposed forms at the interface from 72 starts. r²SCAN relaxed 8 of those forms, mostly the likeliest to be lowest. The perfect crystal, in a cell of 96 sites, was searched likewise. The starts had the guest both on sites and in holes, and an atom that it replaces goes to the perfect crystal. A guest beside a vacancy wasn't tried, and a large one may lie lower there. Nor was it tried on the sites of the Ta or inside that, where it may lie lower. Relaxations ran to 0.015 eV/Å, looser than the program's default, on 5 k-points with a Gaussian smearing of 0.25 eV. Each energy is a single point on 31 k-points, at a smearing of 0.15 eV, with a search for lower electronic states, extrapolated to no smearing. In those the program solves a few k-points and interpolates to the rest, which isn't its default, and the search's trials take a coarser mesh. The other cells' meshes are about as dense. The other methods are such single points on r²SCAN's lowest structures, scaled to their own volume of Ru: PBEsol (360 eV, lengths × 0.9954) and RPBE (360 eV, lengths × 1.0116). Neighbours are an element's atoms up to 1.25 times as far as its nearest. A segregation energy is a form's energy less that of the guest's lowest form in the perfect crystal, so a negative one means that the interface binds it. Whether the guest would dissolve or precipitate isn't tested.", "known_errors": "In our tests on 6 cases at interfaces, twice the area moved the lowest segregation energy by 0.04 eV on average (8% of the mean size, and at most 0.11 eV), and the change in the work of separation by 0.07 eV on average (8% of the mean size, and at most 0.18 eV). Harder searches on other potentials found a form over 0.05 eV lower, in the bulk or at the interface, in none of 20 random cases, and on the faces in 4 of 20. None of those tests had a compound wire or SiO2. ", "lab_check": "Too few measurements could be compared to pass or fail our segregation energies at interfaces. Against the only one, a loosely measured enthalpy at Al's interface with Al₂O₃, r²SCAN bound the guest too weakly, by 57% of the measured size.", "clean_interface": {"method": "r²SCAN", "surface_cells_of_wire_and_partner": [6, 5], "angle_between_their_shortest_lattice_vectors_deg": 19.5, "wire_strain_percent": 0, "partner_principal_strains_percent": [0.2, -1.8], "wire_thickness_A": 15.1, "partner_thickness_A": 9.4, "wire_atoms_in_a_full_layer": 12, "wire_atoms_added_at_the_interface": 0, "wires_outer_layers": [{"atoms": 12, "spacing_from_the_partners_first_layer_A": 2.3}], "pairs_across_the_interface": {"Ru-Ta": {"shortest_A": 2.49, "within_3.79_A": {"pairs_per_nm2": 57.9, "mean_A": 3.06}}}, "work_of_separation_J_m2": 5.22, "work_of_parting_one_layer_within_the_wire_J_m2": 4.83, "found_by": "learned potentials' searches over translations and the number of the wire's atoms, with the lowest forms relaxed in r²SCAN. The orientation and termination were chosen, and the interface was kept sharp."}, "in_the_perfect_crystal": [{"form": "in place of Ru", "r²SCAN": {"site_without_the_guest": {"neighbours": "12 Ru at a mean 2.67 Å", "Voronoi_volume_A3": 13.5}, "guest_to_neighbours_A": {"Ru": [2.63, 2.63, 2.63, 2.63, 2.64, 2.64, 2.71, 2.71, 2.72, 2.72, 2.73, 2.73]}, "guest_Voronoi_volume_A3": 13.5, "largest_move_of_the_host_A": 0.02, "guest_Bader_charge_e": -0.37}}], "at_the_interface": [{"form": "in place of Ru, 1.1 Å from the plane (the roomiest site)", "such_places_per_nm2": 2.63, "r²SCAN": {"site_without_the_guest": {"neighbours": "1 Ta at a mean 2.49 Å and 9 Ru at a mean 2.70 Å", "Voronoi_volume_A3": 14.6}, "guest_off_that_site_A": 0.48, "guest_to_neighbours_A": {"Ru": [2.37, 2.37, 2.39, 2.52, 2.75, 2.76, 2.76, 2.76, 2.88], "Ta": [2.49]}, "guest_Voronoi_volume_A3": 13.2, "largest_move_of_the_host_A": 0.37, "guest_Bader_charge_e": -0.49, "segregation_energy_eV": -1.22}}, {"form": "in place of Ru, 1.2 Å from the plane", "such_places_per_nm2": 2.63, "r²SCAN": {"site_without_the_guest": {"neighbours": "1 Ta at a mean 2.49 Å and 9 Ru at a mean 2.69 Å", "Voronoi_volume_A3": 14.5}, "guest_off_that_site_A": 0.38, "guest_to_neighbours_A": {"Ru": [2.33, 2.4, 2.45, 2.5, 2.65, 2.67, 2.82, 2.82, 2.86], "Ta": [2.5]}, "guest_Voronoi_volume_A3": 13.2, "largest_move_of_the_host_A": 0.33, "guest_Bader_charge_e": -0.49, "segregation_energy_eV": -1.22}}, {"form": "in place of Ru, 1.2 Å from the plane", "such_places_per_nm2": 2.63, "r²SCAN": {"site_without_the_guest": {"neighbours": "9 Ru at a mean 2.69 Å and 3 Ta at a mean 2.88 Å", "Voronoi_volume_A3": 14.2}, "guest_to_neighbours_A": {"Ru": [2.39, 2.44, 2.52, 2.55, 2.66, 2.68, 2.85, 2.94], "Ta": [2.64, 3.02, 3.03]}, "guest_Voronoi_volume_A3": 13.7, "largest_move_of_the_host_A": 0.34, "guest_Bader_charge_e": -0.57, "segregation_energy_eV": -1.07}}, {"form": "in place of Ru, 1.2 Å from the plane", "such_places_per_nm2": 2.63, "r²SCAN": {"site_without_the_guest": {"neighbours": "3 Ta at a mean 2.90 Å and 9 Ru at a mean 2.69 Å", "Voronoi_volume_A3": 14.2}, "guest_to_neighbours_A": {"Ru": [2.38, 2.46, 2.52, 2.57, 2.57, 2.67, 2.89, 2.94, 2.97], "Ta": [2.64, 3.01, 3.14]}, "guest_Voronoi_volume_A3": 13.7, "largest_move_of_the_host_A": 0.3, "guest_Bader_charge_e": -0.55, "segregation_energy_eV": -0.98}}, {"form": "in place of Ru, 1.1 Å from the plane", "such_places_per_nm2": 2.63, "r²SCAN": {"site_without_the_guest": {"neighbours": "9 Ru at a mean 2.69 Å and 3 Ta at a mean 2.88 Å", "Voronoi_volume_A3": 14.4}, "guest_to_neighbours_A": {"Ru": [2.49, 2.5, 2.55, 2.67, 2.67, 2.71, 2.74, 2.91, 2.95], "Ta": [2.73, 2.8, 3.04]}, "guest_Voronoi_volume_A3": 14.1, "largest_move_of_the_host_A": 0.23, "guest_Bader_charge_e": -0.62, "segregation_energy_eV": -0.77}}, {"form": "in place of Ru, 1.1 Å from the plane", "such_places_per_nm2": 2.63, "r²SCAN": {"site_without_the_guest": {"neighbours": "9 Ru at a mean 2.68 Å and 3 Ta at a mean 2.88 Å", "Voronoi_volume_A3": 14.3}, "guest_to_neighbours_A": {"Ru": [2.45, 2.49, 2.55, 2.61, 2.63, 2.71, 2.71, 2.91, 2.96], "Ta": [2.72, 2.81, 3.11]}, "guest_Voronoi_volume_A3": 13.9, "largest_move_of_the_host_A": 0.18, "guest_Bader_charge_e": -0.59, "segregation_energy_eV": -0.76}}, {"form": "in place of Ru, 3.3 Å from the plane (the tightest site)", "such_places_per_nm2": 2.63, "r²SCAN": {"site_without_the_guest": {"neighbours": "12 Ru at a mean 2.67 Å", "Voronoi_volume_A3": 13.4}, "guest_to_neighbours_A": {"Ru": [2.55, 2.57, 2.57, 2.58, 2.59, 2.64, 2.7, 2.71, 2.71, 2.79, 2.8, 2.94]}, "guest_Voronoi_volume_A3": 13.5, "largest_move_of_the_host_A": 0.25, "guest_Bader_charge_e": -0.37, "segregation_energy_eV": -0.15}}], "lowest_form": {"segregation_energy_eV": {"r²SCAN": -1.22, "PBEsol": -1.17, "RPBE": -1.15}, "agreement": "The methods agree on the sign. In r²SCAN, PBEsol and RPBE the interface binds the guest. They span 0.07 eV, or 6% of the largest.", "second_code": "On the same structures and the relaxations' k-points, VASP's r²SCAN differs from our DFT code's by +0.000 eV, or 0.0% of the value."}, "structure": {"about": "The lowest form at the interface, relaxed in r²SCAN, in Å, from the guest outwards. The interface is normal to z.", "cell": [[-4.056, 7.026, 0.0], [-6.76, -7.026, 0.0], [-0.544, -0.341, 24.447]], "atoms": "P 0.00 0.00 0.00; Ru 1.38 0.80 -1.75; Ru 0.03 -1.59 -1.76; Ru -1.36 0.79 -1.80; Ta -0.34 0.36 2.44; Ru -1.28 -2.11 0.55; Ru 2.71 0.06 0.46; Ru -2.73 0.09 0.37; Ru -1.45 2.32 0.37; Ru 1.27 2.41 0.48; Ru 1.45 -2.44 0.49; Ru -2.69 -1.55 -1.72; Ru 2.71 -1.55 -1.72; Ru -0.01 3.13 -1.73; Ta 0.19 -2.47 2.76; Ru 0.03 -0.01 -3.86; Ta 2.15 1.79 2.74; Ta 2.63 -1.09 2.72; Ta -2.80 -1.04 2.70; Ta -0.81 3.15 2.69; Ru -1.37 -3.87 -1.73; Ru 2.70 3.11 -1.73; Ru 1.33 -3.90 -1.75; Ru -4.05 0.80 -1.76; Ru 4.08 0.76 -1.75; Ta -3.26 1.75 2.71; Ru 3.98 2.28 0.41; Ru -0.10 -4.60 0.45; Ru -3.98 -2.41 0.43; Ru -1.34 -2.34 -3.85; Ru -2.70 -0.01 -3.87; Ru 1.36 2.35 -3.86; Ru -1.33 2.35 -3.87; Ru 2.73 -0.01 -3.85; Ru 1.39 -2.35 -3.87; Ru 0.00 4.73 0.43; Ta -2.22 -3.78 2.70; Ta 1.08 -0.31 5.02; Ru -5.33 -0.06 0.34; Ta -1.84 1.08 5.00; Ta -1.33 -1.73 5.06; Ta 1.50 4.66 2.69; Ta 4.96 0.49 2.71; Ta 0.58 2.49 5.08; Ru 1.38 5.44 -1.74; Ru 0.01 4.68 -3.83; Ru 0.01 -4.67 -3.85; Ru 4.08 2.34 -3.84; Ta 1.65 -3.13 5.07; Ru -1.32 0.77 -5.99; Ru 0.03 -1.57 -5.99; Ru 1.39 0.77 -6.00; Ta 3.52 1.10 5.07; Ru 2.74 4.68 -3.84; Ta -4.32 -0.29 5.06; Ru 5.43 -0.01 -3.85; Ru -2.67 -1.57 -6.00; Ru 0.04 3.12 -5.99; Ru 2.74 -1.57 -5.99; Ta -0.78 -4.53 5.09; Ta 2.98 3.93 5.06; Ru -4.02 0.77 -6.00; Ru -1.32 -3.91 -6.00; Ru 2.74 3.12 -5.99; Ru 4.09 0.77 -5.99; Ru 1.39 -3.91 -6.00; Ta 0.03 5.31 5.07; Ta -0.42 0.38 7.38; Ta 0.13 -2.42 7.38; Ta 1.99 1.82 7.39; Ta 2.54 -0.99 7.40; Ta -2.87 -0.99 7.39; Ta -0.96 3.21 7.40; Ru 0.05 -0.01 -8.13; Ru 1.39 5.45 -5.98; Ta -3.40 1.81 7.39; Ru -2.65 -0.02 -8.14; Ru -1.29 2.33 -8.14; Ru -1.30 -2.36 -8.14; Ru 1.41 2.32 -8.13; Ru 1.40 -2.35 -8.14; Ru 2.76 -0.02 -8.14; Ta -2.32 -3.81 7.41; Ta 1.48 4.63 7.39; Ru 0.05 4.67 -8.14; Ru 0.06 -4.70 -8.13; Ru 4.11 2.33 -8.14; Ru 2.75 4.68 -8.14; Ru 5.46 -0.01 -8.14; Ta 1.00 -0.27 9.78; Ta -1.36 -1.68 9.77; Ta -1.99 1.06 9.76; Ta -1.77 -6.63 7.40; Ta 0.41 2.57 9.76; Ta 1.65 -3.14 9.73; Ru -1.29 0.78 -10.25; Ru 0.04 -1.57 -10.25; Ru 1.43 0.74 -10.24; Ta 3.42 1.06 9.76; Ru 0.10 3.09 -10.23; Ru -2.65 -1.59 -10.26; Ta -4.41 -0.27 9.78; Ru 2.75 -1.59 -10.26; Ta -0.95 -4.45 9.76; Ta -3.76 -3.14 9.73; Ru -3.98 0.74 -10.24; Ru -1.26 -3.93 -10.23; Ru 1.43 -3.91 -10.24; Ru 2.78 3.12 -10.24; Ru 4.12 0.78 -10.25; Ta -0.01 5.34 9.77; Ru 1.39 5.46 -10.25; Ru -0.49 -0.32 12.06; Ru 2.29 -0.42 12.04; Ru 0.99 1.90 12.09; Ru 0.79 -2.66 12.03; Ru -1.77 2.06 12.07; Ru -3.12 -0.42 12.04; Ru -1.86 -2.76 12.07; Ru 3.64 2.06 12.07; Ru -0.51 4.27 12.07; Ru 2.14 4.37 12.03; Ru 4.92 -0.32 12.06; Ru -0.36 -5.12 12.09"}, "run_times": ["relaxations with the learned potential PET-MAD, which propose the guest's sites, 2 runs (96 to 124 atoms): 162 to 198 s each on 16 vCPUs (AMD EPYC).", "r²SCAN relaxation in our DFT code, 14 runs (96 to 125 atoms): 79 to 2,680 s each on 8 vCPUs (AMD EPYC, Intel Xeon).", "r²SCAN single point, with a search for lower electronic states, in our DFT code, 2 runs (96 atoms): 659 to 805 s each on 8 vCPUs (AMD EPYC).", "PBEsol stresses of the perfect crystal, for its lattice, in our DFT code (2 atoms): 13 s on 16 vCPUs (AMD EPYC).", "PBEsol single point, with a search for lower electronic states, in our DFT code, 2 runs (96 atoms): 295 to 418 s each on 8 vCPUs (AMD EPYC).", "RPBE stresses of the perfect crystal, for its lattice, in our DFT code (2 atoms): 13 s on 16 vCPUs (AMD EPYC).", "RPBE single point, with a search for lower electronic states, in our DFT code, 2 runs (96 atoms): 255 to 379 s each on 8 vCPUs (AMD EPYC).", "r²SCAN single point, with a search for lower electronic states, in our DFT code, 8 runs (124 atoms): 847 to 2,112 s each on 16 vCPUs (AMD EPYC, Intel Xeon).", "PBEsol single point, with a search for lower electronic states, in our DFT code (124 atoms): 23 s on one H100.", "PBEsol single point, with a search for lower electronic states, in our DFT code (124 atoms): 380 s on 16 vCPUs (AMD EPYC).", "RPBE single point, with a search for lower electronic states, in our DFT code (124 atoms): 25 s on one H100.", "RPBE single point, with a search for lower electronic states, in our DFT code (124 atoms): 409 s on 16 vCPUs (AMD EPYC)."]}